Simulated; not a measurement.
{"material": "amorphous SiO₂/largely crystalline HfO₂ with an oxide layer of 75% B and 25% Li", "family": "dipole layers between amorphous silica and largely crystalline hafnia", "design": {"dopant": "Li", "codopant": "B", "share": 75}, "added_cations_1e14_per_cm2": {"B": 5.44, "Li": 1.81}, "method": "Learned potentials made this structure. NEP89 quenched the two films, and PET-MAD relaxed them, and then, with every mass set to 25 u, melted the middle of the stack at 5000 K, held it at 3200 K for 4.5 ps, cooled it to 1400 K in 9 ps and then to 100 K, and relaxed it. r²SCAN at 500 eV (PAW, Γ point, dipole correction) then relaxed it for up to 12 steps, towards 0.12 eV/Å. Atoms tagged 0 stayed where the potentials put them, and those tagged 2 moved as one body. The undoped stacks' and crystalline oxides' values were calculated beforehand in the DFT code, with the same PAW files. A threshold shift is the vacuum step of a blank, which is the same stack with a layer of HfO₂, less this stack's.", "check_against_measurements": "This method missed its check: for six elements, differences between mean shifts were 0.32 V off, where 0.25 was allowed and predicting no change gives 0.44. That supports a large change's direction, and not its size. The other quantities are unchecked. No measured shift was compared for B. No measured shift was compared for Li.", "limits": "There is no silicon channel, gate metal or fixed charge, and the layer was put at the interface by hand. The potentials have no explicit long-range electrostatics. PET-MAD's energies favour large dipoles more than r²SCAN's do, so it probably exaggerates differences between layers. The slab's free faces can set its gap. The melt's height is fixed by an assumed volume for each oxide, which the added thickness mostly repeats.", "note": "This is one small glass. Its step scatters from glass to glass by 0.6 to 1.2 V, depending on the layer, so only the mean of many is a prediction. A state's shares are as the DFT code divides it among the atoms, and another division would give other shares.", "zero_of_the_shifts": "The blank only adds HfO₂ to HfO₂, which should shift nothing, yet its vacuum step lies 0.26 ± 0.05 V from that of the stack with no layer, for an unknown cause. So the zero of these shifts is unsure by about that much, and those from the blank were mostly more negative than the measured ones.", "threshold_shift_of_all_cells_V": {"mean": -0.619, "standard_error": 0.096, "cells": 128, "mean_from_the_stack_with_no_layer": -0.355}, "r2SCAN": {"vacuum_step_hafnia_less_silica_eV": -0.473, "slab_gap_eV": 4.35, "highest_filled_state_shares": {"Si": 0.0, "O": 0.94, "Hf": 0.02, "B": 0.02, "Li": 0.01}, "lowest_empty_state_shares": {"Si": 0.0, "O": 0.4, "Hf": 0.6, "B": 0.0, "Li": 0.0}, "threshold_shift_V": -0.775, "largest_force_left_eV_per_angstrom": 0.1, "dopants": {"B": {"effective_coordination_number": 3.11, "oxygen_bond_angstrom": 1.393, "share_of_its_oxygens_on_Si": 0.06, "share_of_its_oxygens_on_Hf": 0.82}, "Li": {"effective_coordination_number": 2.45, "oxygen_bond_angstrom": 1.924, "share_of_its_oxygens_on_Si": 0.0, "share_of_its_oxygens_on_Hf": 0.75}}, "Si_O_Si_bridges": 47, "oxygens_on_one_Si": 2, "O_O_bonds": 0}, "structure_from_the_learned_potentials": {"cell_angstrom": [10.5, 10.5, 28.0], "elements": "Si O O O O O O Si O Si O O Si O Si Si O O O O O O O Si O Si Si Si O Si O O Si O Si O O O Si Si O O O O O O Si Si O O O O O O Si Si O O O O O Si Si O O O O Si O Si O Si Hf O O Hf O O Hf Hf Hf O O Hf O O Hf O O O O O O Hf Hf O O Hf O O O O O O O O Hf O O Hf O O Hf Hf O O Hf O O O O O O Hf O Hf O O O Hf O O O Hf Hf Hf Hf O O O O O Hf Hf B Li B O O B Li O O O O B O O O B B O", "tags": "111010101010111010011001010101100011111010010110000111001101001101000001211112221112221121212212111211121112221221221211222121111212212121212222111111111111111111", "positions_angstrom": [[7.23, 4.127, 11.63], [2.691, 9.906, 11.176], [9.959, 6.015, 13.761], [4.388, 4.452, 5.952], [2.212, 7.161, 11.491], [7.135, 4.186, 5.884], [2.05, 1.981, 11.754], [8.097, 5.47, 6.26], [6.498, 2.75, 11.976], [2.338, 1.19, 5.696], [6.342, 1.402, 9.693], [5.652, 2.505, 7.329], [5.879, 7.601, 9.445], [7.208, 6.677, 9.586], [9.804, 5.194, 12.383], [0.326, 8.301, 8.321], [8.345, 8.54, 11.718], [5.387, 7.601, 7.929], [7.51, 8.94, 6.862], [6.867, 0.164, 12.016], [4.125, 6.245, 12.846], [2.685, 3.723, 7.664], [7.8, 0.941, 7.453], [1.565, 3.41, 11.061], [9.202, 10.196, 5.307], [6.062, 1.368, 11.292], [0.176, 9.542, 5.638], [2.647, 5.802, 12.262], [9.549, 5.746, 5.559], [3.089, 0.968, 10.972], [9.723, 6.329, 11.212], [5.148, 8.707, 5.667], [6.307, 1.23, 8.101], [0.181, 9.492, 7.253], [1.791, 8.592, 10.87], [6.368, 5.436, 11.949], [9.56, 8.195, 9.328], [4.808, 6.955, 10.471], [7.351, 5.203, 8.944], [5.132, 10.328, 5.924], [8.525, 4.246, 12.53], [1.743, 5.409, 5.724], [5.978, 4.854, 8.165], [2.723, 4.568, 11.177], [0.517, 6.892, 7.531], [3.247, 1.505, 9.436], [5.392, 6.694, 11.981], [0.481, 6.482, 5.957], [0.49, 7.967, 5.171], [2.345, 2.781, 5.238], [3.814, 0.568, 5.378], [6.303, 9.04, 10.063], [1.65, 8.51, 9.252], [0.381, 4.081, 11.909], [2.765, 4.144, 6.094], [6.256, 7.944, 6.599], [7.66, 4.106, 10.067], [5.981, 8.103, 12.512], [8.501, 5.274, 7.835], [4.521, 1.132, 11.655], [6.557, 0.323, 5.261], [7.849, 10.387, 6.192], [6.868, 9.117, 11.6], [0.324, 8.802, 11.517], [1.267, 0.123, 5.066], [1.198, 2.966, 9.524], [5.297, 0.058, 7.549], [2.272, 2.344, 8.409], [1.971, 1.234, 7.279], [5.749, 4.013, 6.775], [7.004, 6.656, 5.98], [9.586, 7.927, 10.936], [9.978, 2.2, 22.498], [6.746, 0.462, 19.287], [4.742, 3.95, 18.938], [0.323, 5.544, 18.733], [9.672, 3.519, 18.892], [3.58, 3.949, 22.925], [2.137, 7.448, 21.403], [4.728, 5.697, 22.491], [3.046, 3.875, 17.718], [5.414, 2.348, 14.851], [4.641, 7.496, 19.025], [9.976, 5.7, 22.507], [5.978, 5.698, 20.906], [6.02, 0.447, 22.873], [0.46, 1.975, 18.878], [6.658, 6.026, 17.139], [8.828, 7.451, 22.934], [7.923, 6.647, 15.01], [8.831, 0.456, 22.933], [1.976, 0.407, 19.253], [8.829, 3.948, 22.928], [4.726, 9.195, 22.497], [3.146, 7.674, 17.592], [0.727, 9.193, 20.922], [1.686, 2.209, 17.317], [7.333, 2.439, 15.438], [1.677, 9.26, 17.192], [0.771, 3.951, 22.871], [7.195, 7.46, 19.243], [5.661, 5.871, 14.754], [7.296, 4.124, 19.29], [3.255, 9.196, 21.109], [9.944, 7.275, 15.805], [7.246, 8.974, 17.169], [3.713, 5.726, 15.038], [8.507, 2.201, 21.109], [0.771, 0.45, 22.872], [7.393, 7.45, 21.4], [6.881, 0.71, 16.505], [3.579, 7.448, 22.924], [9.978, 9.199, 22.509], [5.664, 5.769, 18.762], [8.506, 9.202, 21.122], [3.252, 5.698, 21.108], [0.49, 9.187, 18.835], [0.734, 2.199, 20.916], [1.788, 3.901, 19.346], [4.354, 1.821, 17.835], [0.726, 5.702, 20.92], [3.258, 2.197, 21.115], [6.02, 3.954, 22.872], [6.1, 2.311, 18.714], [3.58, 0.446, 22.928], [5.958, 9.1, 18.792], [3.578, 3.636, 15.664], [4.275, 9.49, 17.629], [1.525, 5.298, 17.26], [7.394, 0.451, 21.405], [1.852, 7.427, 19.208], [8.505, 5.701, 21.119], [6.019, 7.444, 22.868], [8.301, 7.132, 17.205], [7.391, 3.951, 21.4], [2.94, 0.524, 17.216], [4.726, 2.198, 22.504], [9.892, 0.331, 18.632], [5.98, 2.204, 20.921], [7.486, 4.343, 15.011], [0.77, 7.45, 22.881], [5.98, 9.194, 20.915], [2.142, 3.948, 21.399], [2.143, 0.447, 21.401], [7.649, 10.116, 16.456], [1.663, 1.216, 14.232], [8.419, 3.986, 18.289], [8.927, 1.55, 14.691], [4.004, 5.724, 17.276], [4.135, 2.387, 15.251], [0.69, 8.784, 15.485], [3.073, 7.47, 15.608], [3.312, 1.259, 15.326], [2.133, 5.359, 13.707], [0.36, 0.087, 14.795], [6.95, 5.573, 14.998], [8.952, 5.25, 17.762], [9.888, 7.521, 18.512], [8.828, 9.934, 15.782], [9.329, 6.614, 14.811], [9.589, 0.389, 15.044], [7.704, 2.978, 17.417]]}, "structure_after_r2SCAN": {"cell_angstrom": [10.5, 10.5, 28.0], "elements": "Si O O O O O O Si O Si O O Si O Si Si O O O O O O O Si O Si Si Si O Si O O Si O Si O O O Si Si O O O O O O Si Si O O O O O O Si Si O O O O O Si Si O O O O Si O Si O Si Hf O O Hf O O Hf Hf Hf O O Hf O O Hf O O O O O O Hf Hf O O Hf O O O O O O O O Hf O O Hf O O Hf Hf O O Hf O O O O O O Hf O Hf O O O Hf O O O Hf Hf Hf Hf O O O O O Hf Hf B Li B O O B Li O O O O B O O O B B O", "tags": "111010101010111010011001010101100011111010010110000111001101001101000001211112221112221121212212111211121112221221221211222121111212212121212222111111111111111111", "positions_angstrom": [[7.222, 4.151, 11.638], [2.65, 9.933, 11.155], [9.953, 6.002, 13.742], [4.388, 4.452, 5.952], [2.215, 7.188, 11.521], [7.135, 4.186, 5.884], [2.086, 2.017, 11.74], [8.097, 5.47, 6.26], [6.448, 2.786, 11.953], [2.338, 1.19, 5.696], [6.354, 1.413, 9.687], [5.652, 2.505, 7.329], [5.878, 7.614, 9.447], [7.215, 6.7, 9.558], [9.795, 5.182, 12.372], [0.326, 8.301, 8.321], [8.316, 8.508, 11.694], [5.387, 7.601, 7.929], [7.51, 8.94, 6.862], [6.903, 0.186, 12.001], [4.125, 6.226, 12.836], [2.685, 3.723, 7.664], [7.8, 0.941, 7.453], [1.565, 3.422, 11.037], [9.202, 10.196, 5.307], [6.07, 1.379, 11.287], [0.176, 9.542, 5.638], [2.648, 5.802, 12.25], [9.549, 5.746, 5.559], [3.095, 0.979, 10.96], [9.716, 6.316, 11.194], [5.148, 8.707, 5.667], [6.307, 1.23, 8.101], [0.181, 9.492, 7.253], [1.774, 8.601, 10.875], [6.394, 5.482, 11.946], [9.554, 8.196, 9.315], [4.816, 6.963, 10.473], [7.349, 5.216, 8.946], [5.132, 10.328, 5.924], [8.523, 4.221, 12.532], [1.743, 5.409, 5.724], [5.978, 4.854, 8.165], [2.704, 4.602, 11.12], [0.517, 6.892, 7.531], [3.264, 1.523, 9.425], [5.386, 6.716, 11.994], [0.481, 6.482, 5.957], [0.49, 7.967, 5.171], [2.345, 2.781, 5.238], [3.814, 0.568, 5.378], [6.292, 9.059, 10.058], [1.643, 8.5, 9.254], [0.365, 4.07, 11.875], [2.765, 4.144, 6.094], [6.256, 7.944, 6.599], [7.658, 4.132, 10.075], [5.947, 8.143, 12.513], [8.501, 5.274, 7.835], [4.537, 1.086, 11.63], [6.557, 0.323, 5.261], [7.849, 10.387, 6.192], [6.859, 9.134, 11.598], [0.299, 8.796, 11.502], [1.267, 0.123, 5.066], [1.186, 2.949, 9.508], [5.297, 0.058, 7.549], [2.272, 2.344, 8.409], [1.971, 1.234, 7.279], [5.749, 4.013, 6.775], [7.004, 6.656, 5.98], [9.57, 7.912, 10.922], [10.008, 2.067, 22.481], [6.793, 0.325, 19.283], [4.803, 3.809, 18.886], [0.376, 5.435, 18.718], [9.722, 3.4, 18.845], [3.611, 3.816, 22.908], [2.168, 7.314, 21.386], [4.759, 5.564, 22.474], [3.089, 3.748, 17.696], [5.437, 2.212, 14.794], [4.681, 7.354, 19.008], [10.007, 5.566, 22.489], [6.008, 5.565, 20.889], [6.05, 0.314, 22.855], [0.504, 1.861, 18.856], [6.686, 5.931, 17.096], [8.859, 7.317, 22.916], [7.928, 6.592, 15.015], [8.862, 0.323, 22.916], [2.017, 0.288, 19.234], [8.86, 3.815, 22.911], [4.757, 9.062, 22.479], [3.189, 7.554, 17.582], [0.758, 9.06, 20.904], [1.738, 2.089, 17.303], [7.344, 2.375, 15.415], [1.721, 9.141, 17.173], [0.802, 3.818, 22.854], [7.227, 7.333, 19.212], [5.661, 5.812, 14.736], [7.348, 4.005, 19.272], [3.286, 9.063, 21.092], [9.957, 7.234, 15.799], [7.297, 8.911, 17.175], [3.726, 5.625, 15.028], [8.538, 2.067, 21.092], [0.802, 0.316, 22.854], [7.424, 7.316, 21.382], [6.916, 0.674, 16.564], [3.61, 7.314, 22.906], [10.009, 9.066, 22.491], [5.708, 5.634, 18.735], [8.537, 9.068, 21.105], [3.282, 5.565, 21.09], [0.537, 9.075, 18.821], [0.765, 2.065, 20.898], [1.84, 3.784, 19.323], [4.407, 1.674, 17.823], [0.756, 5.569, 20.902], [3.289, 2.063, 21.097], [6.051, 3.821, 22.854], [6.164, 2.161, 18.674], [3.611, 0.312, 22.91], [5.984, 8.977, 18.785], [3.617, 3.514, 15.629], [4.319, 9.366, 17.629], [1.56, 5.172, 17.237], [7.425, 0.317, 21.388], [1.89, 7.293, 19.188], [8.536, 5.568, 21.101], [6.05, 7.311, 22.85], [8.328, 7.044, 17.219], [7.422, 3.818, 21.382], [2.985, 0.4, 17.205], [4.757, 2.064, 22.486], [9.95, 0.217, 18.592], [6.011, 2.071, 20.904], [7.472, 4.282, 15.018], [0.801, 7.317, 22.864], [6.011, 9.06, 20.897], [2.173, 3.814, 21.381], [2.174, 0.313, 21.383], [7.675, 10.067, 16.473], [1.666, 1.213, 14.289], [8.464, 3.889, 18.266], [8.915, 1.504, 14.627], [4.039, 5.596, 17.254], [4.164, 2.262, 15.222], [0.662, 8.772, 15.484], [3.119, 7.368, 15.598], [3.34, 1.141, 15.318], [2.136, 5.292, 13.673], [0.367, 0.068, 14.794], [6.946, 5.522, 15.046], [8.991, 5.167, 17.77], [9.929, 7.423, 18.513], [8.825, 9.9, 15.748], [9.329, 6.581, 14.81], [9.585, 0.354, 15.016], [7.755, 2.909, 17.377]]}, "run_times": ["melt and quench of 2 cells with the learned potential PET-MAD, 64 runs (162 atoms): 2,270 to 5,914 s each on 4 vCPUs (AMD EPYC, Intel Xeon).", "r²SCAN relaxation, 128 runs (162 atoms): 100 to 643 s each on 16 vCPUs (AMD EPYC, Intel Xeon).", "HSE06 single point, 4 runs (162 atoms): 391 to 588 s each on 16 vCPUs (AMD EPYC)."]}